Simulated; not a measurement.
{"formula": "Ba2CrTiSe6", "space_group": "P-3m1", "property": "plasma frequency and Fermi velocity", "method": {"name": "r²SCAN+rVV10", "program": "The DFT code and BoltzTraP2 26.3.1", "known_error": "In our tests on 28 metals, its plasma frequencies missed the measured ones by 13% in the median and were mostly too high, most of all in the magnets Fe and FeSn, at 1.7 and 2.6 times the measured."}, "notes": ["BoltzTraP2 interpolated the bands from 2295 irreducible k-points. The sums over the Fermi surface are at 300 K, without spin–orbit coupling, averaged over magnetic domains. The plasma frequency is Drude's, unscreened. All electrons are taken to have one mean free path λ, which isn't calculated. Correlations that make electrons heavier are left out.", "These are the figures of the magnetic order that is given, and can change much with that order.", "The remaining notes are on the crystal's structure and ground state.", "Without a U, r²SCAN+rVV10 can turn an insulating sulfide or selenide with moments into a metal, as r²SCAN did GaV₄S₈ in our tests, though most such metals had no gap in HSE06 either.", "r²SCAN+rVV10 can give a metal moments that are too large, or that the real one lacks, and can choose the wrong order."], "caution": "The crystal's structure or ground state is in some doubt; see the notes after the results.", "values": {"plasma_frequency_eV": 2.05, "rms_fermi_velocity_1e5_m_per_s": 2.32, "resistivity_times_mean_free_path_1e-16_ohm_m2": 31.1, "lowest_plasma_frequency_eV": 1.44, "highest_plasma_frequency_eV": 2.29, "resistivity_times_mean_free_path_along_best_axis_1e-16_ohm_m2": 26.1, "resistivity_times_mean_free_path_along_worst_axis_1e-16_ohm_m2": 50.6}, "structure": {"cell": {"a": 6.967, "c": 6.005}, "sites": [["Ba", "2d", "1/3", "2/3", 0.245], ["Cr", "1a", 0, 0, 0], ["Ti", "1b", 0, 0, 0.5], ["Se", "6i", 0.1688, 0.8312, 0.7539]], "relaxed_in": "r²SCAN+rVV10", "starting_structure": "a calculated one, made by putting other elements into a structure from the Materials Project or the Crystallography Open Database and relaxing it with the learned potential PET-OMat"}, "ground_state": {"method": "r²SCAN+rVV10", "program": "dft", "energy_above_hull_meV_per_atom": 41, "magnetic_order": "antiferromagnetic"}, "notes_on_the_results": {"notes": ["The plasma frequency is 2.29 eV in the ab plane and 1.44 along c, with a root mean square of 2.05. On their own k-mesh, these sums have 0.75 states per eV and atom at the Fermi level.", "The resistivity times λ is 26.1 × 10⁻¹⁶ Ω m² in the ab plane and 50.6 along c, with a harmonic mean of 31.1.", "The remaining notes are on the crystal's structure and ground state.", "A non-collinear magnetic order, of which none was calculated, is likely to be lower."]}, "run_times": {"this_property": ["r²SCAN+rVV10 single point with band energies, 14 runs (20 atoms, 192 k-points, spin-polarised): from 77 s (bands at 50 k-points) to 3.7 min (bands at 459 k-points) on 16 vCPUs (AMD EPYC), summing to 39 min.", "BoltzTraP2, band interpolation and Boltzmann transport, 5 runs (20 atoms, 18 bands): from 3 s (50 irreducible k-points) to 39 s (2,295 irreducible k-points) on 4 vCPUs (AMD EPYC), summing to 58 s.", "Together these used 11 vCPU-hours."]}}